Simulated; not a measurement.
{"formula": "Hf2Te", "space_group": "C2/m", "property": "plasma frequency and Fermi velocity", "method": {"name": "r²SCAN", "program": "The DFT code and BoltzTraP2 26.3.1", "known_error": "In our tests on 28 metals, its plasma frequencies missed the measured ones by 13% in the median and were mostly too high, most of all in the magnets Fe and FeSn, at 1.7 and 2.6 times the measured."}, "notes": ["BoltzTraP2 interpolated the bands from 1472 irreducible k-points. The sums over the Fermi surface are at 300 K, without spin–orbit coupling. The plasma frequency is Drude's, unscreened. All electrons are taken to have one mean free path λ, which isn't calculated. Correlations that make electrons heavier are left out."], "caution": "The crystal's structure or ground state is in some doubt; see the notes after the results.", "structure": {"cell": {"a": 15.244, "b": 3.751, "c": 10.094, "beta": 90.49}, "sites": [["Hf", "4i", 0.0882, 0, 0.4239], ["Hf", "4i", 0.2209, 0, 0.1267], ["Hf", "4i", 0.2502, 0, 0.6164], ["Hf", "4i", 0.4106, 0, 0.3425], ["Te", "4i", 0.1338, 0, 0.8699], ["Te", "4i", 0.4169, 0, 0.8007]], "relaxed_in": "r²SCAN", "starting_structure": "a calculated one from the Materials Project"}, "values": {"plasma_frequency_eV": 2.13, "rms_fermi_velocity_1e5_m_per_s": 2.66, "resistivity_times_mean_free_path_1e-16_ohm_m2": 32.3, "lowest_plasma_frequency_eV": 1.5, "highest_plasma_frequency_eV": 2.88, "resistivity_times_mean_free_path_along_best_axis_1e-16_ohm_m2": 19.5, "resistivity_times_mean_free_path_along_worst_axis_1e-16_ohm_m2": 56.9}, "ground_state": {"method": "r²SCAN", "program": "dft", "energy_above_hull_meV_per_atom": 18, "magnetic_order": "none"}, "notes_on_the_results": {"notes": ["The plasma frequency is 2.88 eV along b, 1.75 at 33° from c and 1.50 at 33° from the normal to the bc plane, with a root mean square of 2.13.", "The resistivity times λ is 19.5 × 10⁻¹⁶ Ω m² along b, 41.7 at 35° from c and 56.9 at 35° from the normal to the bc plane, with a harmonic mean of 32.3.", "The remaining notes are on the crystal's structure and ground state.", "Learned potentials relaxed some other structures of this formula and put them higher, and DFT didn't calculate them, so one may still be lower."]}, "run_times": {"this_property": ["r²SCAN single point with band energies, 7 runs (12 atoms, 180 k-points): from 26 s (bands at 80 k-points) to 4.1 min (bands at 1,472 k-points) on 16 vCPUs (AMD EPYC), summing to 9.6 min.", "BoltzTraP2, band interpolation and Boltzmann transport, 4 runs (12 atoms, 8 bands): from 3 s (80 irreducible k-points) to 10 s (1,472 irreducible k-points) on 4 vCPUs (AMD EPYC), summing to 20 s.", "Together these used 2.6 vCPU-hours."]}}